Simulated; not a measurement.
{"formula": "CsGdS2", "space_group": "P6_3/mmc", "property": "orbital make-up of the electronic states", "method": {"name": "r²SCAN+rVV10, with Löwdin's projections of the states", "program": "our DFT code", "known_error": "In our tests on 61 crystals, our DFT code and VASP agreed within 0.05 eV on a centre and 1 point on a share nine times in ten, but another choice of orbitals often changes a share by 10 to 60% of itself, and typically moves a centre by 0.1 eV, or by 0.3 for an early metal's d and 0.7 for a metal's p."}, "notes": ["Our DFT code projects the states on free atoms' orbitals, made orthogonal by Löwdin's method, and our own script averages over energy, so counts and shares are approximate.", "A shell's centre is the mean energy of the middle 80% of its filled states, over all its element's atoms, and its marks are the means around their 10% and 90% points. Its count includes its share of the bonds, so a formally empty shell has one too.", "r²SCAN puts Gd's filled 4f states about 3 eV too high, and its empty ones too low.", "Energies are from the valence-band top, and states are counted down to −12 eV, or −17 for Cs 5p, Gd 5d and S 3p. A shell may have gaps between its marks, so its centre is a mean and needn't be a level. Weight in a distant band can pull a mark far out, and the centre too.", "The shares of the highest filled and the lowest empty state are means over any states that are degenerate with them. Those within 0.3 eV can differ, since a flatter band nearby can outweigh that state.", "The rest of the states lies in shells that aren't named, such as most elements' outer s, or in no orbital, as between the atoms. Most metals' empty p shells aren't projected on, so their neighbours' counts and shares take in part of that weight.", "The empty d shell of Cs isn't projected on, so the other atoms' shares take in part of that weight.", "The d shell of Gd is wide enough to take in part of the neighbours' states, so its weight in the filled states can be too high.", "These states are calculated without spin–orbit coupling, which would split Cs 5p and Gd 4f.", "The remaining notes are on the crystal's structure and ground state.", "The gap in r²SCAN+rVV10 is typically 20 to 30% too narrow, by our tests.", "r²SCAN+rVV10 can choose the wrong magnetic order, or give one to a crystal that really has none."], "structure": {"cell": {"a": 4.104, "c": 16.028}, "sites": [["Cs", "2c", "1/3", "2/3", 0.25], ["Gd", "2a", 0, 0, 0], ["S", "4f", "1/3", "2/3", 0.5924]], "relaxed_in": "r²SCAN+rVV10", "starting_structure": "a measured one from the Crystallography Open Database"}, "values": {"filled_shells": {"Cs 5p": {"electrons_per_atom": 5.9, "centre_eV": -7.85, "lower_mark_eV": -8.4, "upper_mark_eV": -7.5}, "Gd 5d": {"electrons_per_atom": 1.8, "centre_eV": null, "lower_mark_eV": null, "upper_mark_eV": -1.0}, "Gd 4f": {"electrons_per_atom": 7.1, "centre_eV": -3.7, "lower_mark_eV": -3.7, "upper_mark_eV": -3.7}, "S 3p": {"electrons_per_atom": 4.9, "centre_eV": -1.25, "lower_mark_eV": -2.3, "upper_mark_eV": -0.4}}, "shares_within_0.3_eV_of_the_valence_band_top_percent": {"S 3p": 91, "Gd 4f": 3, "Gd 5d": 2, "the rest": 4}, "shares_within_0.3_eV_of_the_conduction_band_bottom_percent": {"Gd 5d": 61, "S 3p": 6, "Gd 4f": 4, "the rest": 30}, "shares_of_the_highest_filled_state_percent": {"S 3p": 93, "Gd 4f": 4, "the rest": 2}, "shares_of_the_lowest_empty_state_percent": {"Gd 5d": 63, "S 3p": 4, "the rest": 33}}, "ground_state": {"method": "r²SCAN+rVV10", "program": "our DFT code", "energy_above_hull_meV_per_atom": 0, "magnetic_order": "antiferromagnetic"}, "notes_on_the_results": {"notes": ["Part of Gd 5d lies far down, among the s bands, which pull its lower mark down to −11.1 eV, and can pull its centre too, which comes out at −2.71 eV, so neither is given as a value.", "The highest energy at which Cs 5p holds most of the states is −7.41 eV, and the next band begins 3.65 eV above that."]}, "run_times": {"this_property": ["Our DFT code, r²SCAN+rVV10 single point with density of states (16 atoms, 72 k-points, 448-point k-mesh for the density of states, spin-polarised): 59 s on 16 vCPUs (AMD EPYC)."]}}